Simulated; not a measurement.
{"material": "amorphous Ba₀.₇Al₀.₃O₁.₁₅ on 4H-SiC", "family": "amorphous insulators on GaN and silicon carbide", "design": {"channel": "4H-SiC", "host": "Ba", "guest": "Al", "share": 0.3, "nitrogen": 0}, "what": "one periodic stack of amorphous Ba₀.₇Al₀.₃O₁.₁₅ and 4H-SiC(0001), with two interfaces", "formula": "Al12Ba28C120H24O58Si120", "method": "Quenched from the melt with the learned potential PET-MAD, and partly relaxed in r²SCAN with the channel's inner planes held. The barriers use this stack's line-up, HSE06 edges for the channel, and dielectric-dependent PBE0 edges for the vibrating glass. The channel is two mirrored halves, whose backs are capped with hydrogen and face each other across a gap.", "check_against_measurements": {"summary": "Barriers for holes were compared with 18 photoemission values from three groups, mostly of simple oxides on GaN. A change of insulator within one group's values was 0.63 eV off, against 1.03 eV for predicting no change, but among the metal oxides alone it was hardly better than predicting no change. Barriers for electrons failed the same check (1.6 eV off, no better than no change), and oxynitrides, the interface's own dipole and the other properties are unchecked.", "properties": {"barrier for holes": {"bar": "missed, with an error in a change of 0.63 eV, where 0.5 was allowed and predicting no change gives 1.03", "least_change_taken_as_resolved": "0.65 eV"}}, "failed": {"barrier for electrons": "an error in a change of 1.63 eV, against a bar of 0.50 and 1.60 for predicting no change"}}, "known_limit": "Against 12 measured cases on GaN and SiC, ten of this method's conduction edges were within about 0.8 eV, as often high as low. MgO's was about 3 eV too low, and that of an oxide of Al and Ti 1.5 eV too high. So a change in the barrier for electrons between insulators was no better than predicting none.", "caveats": ["By our own rule, a cell is partly crystallised if its cations' strongest Bragg peak is over half a perfect crystal's. Glassy ones have 0.15 to 0.4 of it, and some lie between.", "The hybrid's gaps of these glasses can miss those of real films by about 2 eV either way. Silica's is 9.9 eV against a measured 8.9 (Afanas'ev and Stesmans, 2000), and MgO's barriers on GaN are 2.3 eV for holes and 0.1 for electrons, against a measured 1.2 and 2.8 (Supardan and colleagues, 2019)."], "quench_ps": 13.8, "partly_crystallised": false, "strongest_bragg_peak_of_the_cations": 0.222, "barriers_ev": {"electrons": -0.059, "holes": 1.648}, "r2scan_gap_at_one_k_point_ev": 2.009, "largest_force_left_ev_angstrom": 0.055, "structure_from_learned_potential": {"lattice_angstrom": [[9.228, 5.328, 0.0], [-9.228, 5.328, 0.0], [0.0, 0.0, 49.603]], "sites_fractional": [["Si", 0.0005, 0.5051, 0.5511], ["Si", 0.1688, 0.8372, 0.5537], ["Si", 0.0032, 0.0047, 0.5539], ["Si", 0.169, 0.3354, 0.5516], ["Si", 0.3355, 0.6692, 0.5448], ["Si", 0.3394, 0.1707, 0.555], ["Si", 0.5045, 0.5038, 0.5552], ["Si", 0.6742, 0.8386, 0.5534], ["Si", 0.5074, 0.0033, 0.5533], ["Si", 0.6719, 0.3358, 0.5537], ["Si", 0.8329, 0.6681, 0.5549], ["Si", 0.8372, 0.1739, 0.5506], ["C", 0.1689, 0.671, 0.5393], ["C", 0.3377, 0.0029, 0.541], ["C", 0.1708, 0.1689, 0.5407], ["C", 0.3367, 0.5017, 0.5401], ["C", 0.505, 0.8348, 0.5399], ["C", 0.5032, 0.3374, 0.5412], ["C", 0.6679, 0.6701, 0.541], ["C", 0.8368, 0.0046, 0.5399], ["C", 0.6696, 0.1691, 0.5394], ["C", 0.8352, 0.5045, 0.5397], ["C", 0.0012, 0.8366, 0.5412], ["C", 0.004, 0.3388, 0.5387], ["Si", 0.1662, 0.6676, 0.5008], ["Si", 0.3341, 0.0014, 0.5026], ["Si", 0.1673, 0.1662, 0.5023], ["Si", 0.3343, 0.4994, 0.5011], ["Si", 0.5017, 0.8342, 0.5011], ["Si", 0.5007, 0.3341, 0.5028], ["Si", 0.6672, 0.6669, 0.5026], ["Si", 0.8341, 0.0003, 0.5018], ["Si", 0.6667, 0.1674, 0.5017], ["Si", 0.8328, 0.5007, 0.502], ["Si", 0.9999, 0.8342, 0.5027], ["Si", 0.9999, 0.3337, 0.5011], ["C", 0.1667, 0.5, 0.4891], ["C", 0.3333, 0.8333, 0.4891], ["C", 0.1667, 1.0, 0.4891], ["C", 0.3333, 0.3333, 0.4891], ["C", 0.5, 0.6667, 0.4891], ["C", 0.5, 0.1667, 0.4891], ["C", 0.6667, 0.5, 0.4891], ["C", 0.8333, 0.8333, 0.4891], ["C", 0.6667, 1.0, 0.4891], ["C", 0.8333, 0.3333, 0.4891], ["C", 0.0, 0.6667, 0.4891], ["C", 0.0, 0.1667, 0.4891], ["Si", 0.1667, 0.5, 0.451], ["Si", 0.3333, 0.8333, 0.451], ["Si", 0.1667, 1.0, 0.451], ["Si", 0.3333, 0.3333, 0.451], ["Si", 0.5, 0.6667, 0.451], ["Si", 0.5, 0.1667, 0.451], ["Si", 0.6667, 0.5, 0.451], ["Si", 0.8333, 0.8333, 0.451], ["Si", 0.6667, 1.0, 0.451], ["Si", 0.8333, 0.3333, 0.451], ["Si", 0.0, 0.6667, 0.451], ["Si", 0.0, 0.1667, 0.451], ["C", 0.1667, 0.6667, 0.4382], ["C", 0.3333, 0.0, 0.4382], ["C", 0.1667, 0.1667, 0.4382], ["C", 0.3333, 0.5, 0.4382], ["C", 0.5, 0.8333, 0.4382], ["C", 0.5, 0.3333, 0.4382], ["C", 0.6667, 0.6667, 0.4382], ["C", 0.8333, 0.0, 0.4382], ["C", 0.6667, 0.1667, 0.4382], ["C", 0.8333, 0.5, 0.4382], ["C", 0.0, 0.8333, 0.4382], ["C", 0.0, 0.3333, 0.4382], ["Si", 0.1667, 0.6667, 0.4002], ["Si", 0.3333, 0.0, 0.4002], ["Si", 0.1667, 0.1667, 0.4002], ["Si", 0.3333, 0.5, 0.4002], ["Si", 0.5, 0.8333, 0.4002], ["Si", 0.5, 0.3333, 0.4002], ["Si", 0.6667, 0.6667, 0.4002], ["Si", 0.8333, 0.0, 0.4002], ["Si", 0.6667, 0.1667, 0.4002], ["Si", 0.8333, 0.5, 0.4002], ["Si", 0.0, 0.8333, 0.4002], ["Si", 0.0, 0.3333, 0.4002], ["C", 1.0, 0.5, 0.3876], ["C", 0.1667, 0.8333, 0.3876], ["C", 0.0, 0.0, 0.3876], ["C", 0.1667, 0.3333, 0.3876], ["C", 0.3333, 0.6667, 0.3876], ["C", 0.3333, 0.1667, 0.3876], ["C", 0.5, 0.5, 0.3876], ["C", 0.6667, 0.8333, 0.3876], ["C", 0.5, 1.0, 0.3876], ["C", 0.6667, 0.3333, 0.3876], ["C", 0.8333, 0.6667, 0.3876], ["C", 0.8333, 0.1667, 0.3876], ["Si", 1.0, 0.5, 0.3494], ["Si", 0.1667, 0.8333, 0.3494], ["Si", 0.0, 0.0, 0.3494], ["Si", 0.1667, 0.3333, 0.3494], ["Si", 0.3333, 0.6667, 0.3494], ["Si", 0.3333, 0.1667, 0.3494], ["Si", 0.5, 0.5, 0.3494], ["Si", 0.6667, 0.8333, 0.3494], ["Si", 0.5, 1.0, 0.3494], ["Si", 0.6667, 0.3333, 0.3494], ["Si", 0.8333, 0.6667, 0.3494], ["Si", 0.8333, 0.1667, 0.3494], ["C", 0.1667, 0.6667, 0.3367], ["C", 0.3333, 0.0, 0.3367], ["C", 0.1667, 0.1667, 0.3367], ["C", 0.3333, 0.5, 0.3367], ["C", 0.5, 0.8333, 0.3367], ["C", 0.5, 0.3333, 0.3367], ["C", 0.6667, 0.6667, 0.3367], ["C", 0.8333, 0.0, 0.3367], ["C", 0.6667, 0.1667, 0.3367], ["C", 0.8333, 0.5, 0.3367], ["C", 0.0, 0.8333, 0.3367], ["C", 0.0, 0.3333, 0.3367], ["H", 0.1667, 0.6667, 0.3151], ["H", 0.3333, 0.0, 0.3151], ["H", 0.1667, 0.1667, 0.3151], ["H", 0.3333, 0.5, 0.3151], ["H", 0.5, 0.8333, 0.3151], ["H", 0.5, 0.3333, 0.3151], ["H", 0.6667, 0.6667, 0.3151], ["H", 0.8333, 0.0, 0.3151], ["H", 0.6667, 0.1667, 0.3151], ["H", 0.8333, 0.5, 0.3151], ["H", 0.0, 0.8333, 0.3151], ["H", 0.0, 0.3333, 0.3151], ["Si", 0.9991, 0.5019, 0.9988], ["Si", 0.1632, 0.8342, 0.0003], ["Si", 0.9985, 0.9972, 0.9997], ["Si", 0.1698, 0.3364, 0.9978], ["Si", 0.3311, 0.6673, 0.9997], ["Si", 0.3329, 0.1656, 0.0103], ["Si", 0.5016, 0.5029, 0.999], ["Si", 0.6639, 0.8311, 0.0002], ["Si", 0.498, 0.9993, 0.9984], ["Si", 0.6649, 0.3278, 0.9978], ["Si", 0.8344, 0.671, 0.9983], ["Si", 0.832, 0.1628, 0.9989], ["C", 0.1648, 0.6676, 0.0128], ["C", 0.3322, 0.9978, 0.0134], ["C", 0.1649, 0.1668, 0.0124], ["C", 0.3336, 0.501, 0.012], ["C", 0.498, 0.8333, 0.0123], ["C", 0.5011, 0.334, 0.0126], ["C", 0.6665, 0.6664, 0.0126], ["C", 0.8334, 0.9988, 0.0128], ["C", 0.6664, 0.1645, 0.0119], ["C", 0.8304, 0.4988, 0.0111], ["C", 0.0, 0.8349, 0.0131], ["C", 0.9998, 0.333, 0.0109], ["Si", 0.1658, 0.6662, 0.0506], ["Si", 0.3333, 0.9982, 0.0518], ["Si", 0.1649, 0.1668, 0.0515], ["Si", 0.3334, 0.5009, 0.0502], ["Si", 0.5, 0.8333, 0.0504], ["Si", 0.502, 0.3351, 0.0514], ["Si", 0.6666, 0.6669, 0.0504], ["Si", 0.8329, 0.9994, 0.0506], ["Si", 0.6674, 0.1664, 0.0501], ["Si", 0.833, 0.4996, 0.0498], ["Si", 0.9992, 0.8329, 0.0507], ["Si", 0.9999, 0.3338, 0.0498], ["C", 0.1667, 0.5, 0.0633], ["C", 0.3333, 0.8333, 0.0633], ["C", 0.1667, 1.0, 0.0633], ["C", 0.3333, 0.3333, 0.0633], ["C", 0.5, 0.6667, 0.0633], ["C", 0.5, 0.1667, 0.0633], ["C", 0.6667, 0.5, 0.0633], ["C", 0.8333, 0.8333, 0.0633], ["C", 0.6667, 1.0, 0.0633], ["C", 0.8333, 0.3333, 0.0633], ["C", 0.0, 0.6667, 0.0633], ["C", 0.0, 0.1667, 0.0633], ["Si", 0.1667, 0.5, 0.1015], ["Si", 0.3333, 0.8333, 0.1015], ["Si", 0.1667, 1.0, 0.1015], ["Si", 0.3333, 0.3333, 0.1015], ["Si", 0.5, 0.6667, 0.1015], ["Si", 0.5, 0.1667, 0.1015], ["Si", 0.6667, 0.5, 0.1015], ["Si", 0.8333, 0.8333, 0.1015], ["Si", 0.6667, 1.0, 0.1015], ["Si", 0.8333, 0.3333, 0.1015], ["Si", 0.0, 0.6667, 0.1015], ["Si", 0.0, 0.1667, 0.1015], ["C", 0.1667, 0.6667, 0.1142], ["C", 0.3333, 0.0, 0.1142], ["C", 0.1667, 0.1667, 0.1142], ["C", 0.3333, 0.5, 0.1142], ["C", 0.5, 0.8333, 0.1142], ["C", 0.5, 0.3333, 0.1142], ["C", 0.6667, 0.6667, 0.1142], ["C", 0.8333, 0.0, 0.1142], ["C", 0.6667, 0.1667, 0.1142], ["C", 0.8333, 0.5, 0.1142], ["C", 0.0, 0.8333, 0.1142], ["C", 0.0, 0.3333, 0.1142], ["Si", 0.1667, 0.6667, 0.1523], ["Si", 0.3333, 0.0, 0.1523], ["Si", 0.1667, 0.1667, 0.1523], ["Si", 0.3333, 0.5, 0.1523], ["Si", 0.5, 0.8333, 0.1523], ["Si", 0.5, 0.3333, 0.1523], ["Si", 0.6667, 0.6667, 0.1523], ["Si", 0.8333, 0.0, 0.1523], ["Si", 0.6667, 0.1667, 0.1523], ["Si", 0.8333, 0.5, 0.1523], ["Si", 0.0, 0.8333, 0.1523], ["Si", 0.0, 0.3333, 0.1523], ["C", 1.0, 0.5, 0.1649], ["C", 0.1667, 0.8333, 0.1649], ["C", 0.0, 0.0, 0.1649], ["C", 0.1667, 0.3333, 0.1649], ["C", 0.3333, 0.6667, 0.1649], ["C", 0.3333, 0.1667, 0.1649], ["C", 0.5, 0.5, 0.1649], ["C", 0.6667, 0.8333, 0.1649], ["C", 0.5, 1.0, 0.1649], ["C", 0.6667, 0.3333, 0.1649], ["C", 0.8333, 0.6667, 0.1649], ["C", 0.8333, 0.1667, 0.1649], ["Si", 1.0, 0.5, 0.203], ["Si", 0.1667, 0.8333, 0.203], ["Si", 0.0, 0.0, 0.203], ["Si", 0.1667, 0.3333, 0.203], ["Si", 0.3333, 0.6667, 0.203], ["Si", 0.3333, 0.1667, 0.203], ["Si", 0.5, 0.5, 0.203], ["Si", 0.6667, 0.8333, 0.203], ["Si", 0.5, 1.0, 0.203], ["Si", 0.6667, 0.3333, 0.203], ["Si", 0.8333, 0.6667, 0.203], ["Si", 0.8333, 0.1667, 0.203], ["C", 0.1667, 0.6667, 0.2158], ["C", 0.3333, 0.0, 0.2158], ["C", 0.1667, 0.1667, 0.2158], ["C", 0.3333, 0.5, 0.2158], ["C", 0.5, 0.8333, 0.2158], ["C", 0.5, 0.3333, 0.2158], ["C", 0.6667, 0.6667, 0.2158], ["C", 0.8333, 0.0, 0.2158], ["C", 0.6667, 0.1667, 0.2158], ["C", 0.8333, 0.5, 0.2158], ["C", 0.0, 0.8333, 0.2158], ["C", 0.0, 0.3333, 0.2158], ["H", 0.1667, 0.6667, 0.2373], ["H", 0.3333, 0.0, 0.2373], ["H", 0.1667, 0.1667, 0.2373], ["H", 0.3333, 0.5, 0.2373], ["H", 0.5, 0.8333, 0.2373], ["H", 0.5, 0.3333, 0.2373], ["H", 0.6667, 0.6667, 0.2373], ["H", 0.8333, 0.0, 0.2373], ["H", 0.6667, 0.1667, 0.2373], ["H", 0.8333, 0.5, 0.2373], ["H", 0.0, 0.8333, 0.2373], ["H", 0.0, 0.3333, 0.2373], ["O", 0.058, 0.3862, 0.631], ["Ba", 0.185, 0.1925, 0.625], ["Ba", 0.2257, 0.5835, 0.7792], ["Al", 0.6159, 0.2461, 0.7369], ["O", 0.7884, 0.9409, 0.8115], ["O", 0.7852, 0.3235, 0.9032], ["Al", 0.1709, 0.6863, 0.9532], ["O", 0.0139, 0.2402, 0.6802], ["O", 0.6933, 0.8638, 0.5867], ["O", 0.67, 0.8389, 0.9672], ["Ba", 0.9155, 0.6497, 0.8112], ["O", 0.1837, 0.0063, 0.7046], ["O", 0.6822, 0.3296, 0.5855], ["O", 0.1643, 0.6949, 0.9188], ["Ba", 0.7726, 0.2022, 0.7959], ["Ba", 0.0211, 0.3356, 0.9262], ["Ba", 0.0871, 0.3076, 0.8369], ["Ba", 0.3573, 0.9753, 0.6167], ["O", 0.6549, 0.3149, 0.7035], ["O", 0.3907, 0.1382, 0.6606], ["O", 0.2197, 0.1552, 0.9008], ["Al", 0.0173, 0.3593, 0.5972], ["Ba", 0.2373, 0.6575, 0.8735], ["O", 0.7642, 0.7134, 0.7766], ["Ba", 0.976, 0.6681, 0.6229], ["O", 0.2894, 0.5486, 0.829], ["Ba", 0.6221, 0.8308, 0.7321], ["O", 0.0095, 0.5041, 0.5839], ["O", 0.1627, 0.3441, 0.5844], ["Ba", 0.7599, 0.8484, 0.8658], ["Al", 0.2427, 0.969, 0.674], ["O", 0.478, 0.999, 0.9667], ["O", 0.0159, 0.5211, 0.9656], ["Al", 0.8306, 0.9797, 0.9529], ["O", 0.7612, 0.3642, 0.758], ["Al", 0.4463, 0.5624, 0.845], ["O", 0.5133, 0.7369, 0.7789], ["O", 0.1638, 0.8205, 0.5859], ["Al", 0.6636, 0.7661, 0.7988], ["O", 0.8142, 0.9698, 0.9183], ["Al", 0.6208, 0.6055, 0.6802], ["O", 0.9946, 0.0016, 0.9665], ["Ba", 0.3509, 0.2328, 0.9473], ["Ba", 0.9928, 0.0083, 0.7749], ["O", 0.2552, 0.4914, 0.7318], ["O", 0.0943, 0.7428, 0.7723], ["Al", 0.925, 0.254, 0.6518], ["O", 0.5896, 0.0679, 0.7334], ["Ba", 0.9318, 0.9638, 0.6819], ["Ba", 0.0491, 0.8889, 0.9169], ["O", 0.4915, 0.6902, 0.8723], ["O", 0.7532, 0.5583, 0.6673], ["Al", 0.8391, 0.0249, 0.6004], ["Ba", 0.6279, 0.0965, 0.9269], ["O", 0.8742, 0.7013, 0.8767], ["O", 0.0308, 0.2665, 0.7862], ["Ba", 0.2191, 0.5674, 0.6858], ["O", 0.8226, 0.6623, 0.5871], ["O", 0.6467, 0.3117, 0.9655], ["O", 0.3167, 0.6689, 0.9667], ["Ba", 0.7062, 0.4276, 0.8654], ["O", 0.1797, 0.3274, 0.9657], ["O", 0.8622, 0.0812, 0.6341], ["Ba", 0.9691, 0.2873, 0.7303], ["O", 0.4942, 0.5097, 0.5878], ["O", 0.3199, 0.8567, 0.6796], ["O", 0.2212, 0.4253, 0.8916], ["O", 0.8294, 0.1405, 0.9656], ["O", 0.608, 0.6346, 0.8253], ["O", 0.3924, 0.3805, 0.8545], ["Ba", 0.3021, 0.9425, 0.7411], ["O", 0.8472, 0.6921, 0.9665], ["Ba", 0.7552, 0.5117, 0.9315], ["O", 0.8841, 0.0107, 0.7331], ["Ba", 0.8767, 0.6239, 0.7362], ["O", 0.4462, 0.2257, 0.7465], ["Ba", 0.5148, 0.6864, 0.623], ["O", 0.9913, 0.0177, 0.5872], ["O", 0.7914, 0.3055, 0.6565], ["O", 0.1668, 0.836, 0.9674], ["Al", 0.3272, 0.336, 0.8883], ["Ba", 0.3655, 0.296, 0.7005], ["O", 0.4858, 0.4128, 0.9093], ["Ba", 0.5878, 0.0638, 0.6801], ["O", 0.1099, 0.9191, 0.6488], ["Ba", 0.4801, 0.6417, 0.9294], ["O", 0.9644, 0.514, 0.6984], ["O", 0.3376, 0.1691, 0.5879], ["O", 0.4606, 0.4929, 0.6605], ["O", 0.8834, 0.4111, 0.8283], ["O", 0.5049, 0.495, 0.9668], ["Al", 0.7976, 0.4303, 0.6816], ["O", 0.8622, 0.1884, 0.5846], ["Ba", 0.5847, 0.3748, 0.6243], ["Ba", 0.4963, 0.4773, 0.7637], ["O", 0.5245, 0.9889, 0.5848], ["O", 0.6048, 0.5752, 0.7156], ["O", 0.6557, 0.7835, 0.6736]]}, "structure_after_r2scan": {"lattice_angstrom": [[9.228, 5.328, 0.0], [-9.228, 5.328, 0.0], [0.0, 0.0, 49.603]], "sites_fractional": [["Si", 0.9992, 0.5022, 0.5512], ["Si", 0.1671, 0.8343, 0.5537], ["Si", 0.0014, 0.0022, 0.5537], ["Si", 0.1669, 0.3335, 0.5519], ["Si", 0.3337, 0.667, 0.5446], ["Si", 0.3376, 0.1705, 0.5548], ["Si", 0.5027, 0.5042, 0.5549], ["Si", 0.6718, 0.8348, 0.553], ["Si", 0.5061, 0.9997, 0.5531], ["Si", 0.6705, 0.3328, 0.5535], ["Si", 0.8312, 0.6648, 0.555], ["Si", 0.8348, 0.1704, 0.5505], ["C", 0.1672, 0.6687, 0.5392], ["C", 0.3365, 0.0016, 0.5414], ["C", 0.169, 0.1675, 0.5407], ["C", 0.3343, 0.4995, 0.5399], ["C", 0.5034, 0.8321, 0.5395], ["C", 0.5025, 0.3368, 0.5413], ["C", 0.6676, 0.6681, 0.5407], ["C", 0.8351, 0.0021, 0.5398], ["C", 0.6679, 0.1664, 0.5392], ["C", 0.8342, 0.502, 0.5398], ["C", 0.9999, 0.8343, 0.5413], ["C", 0.0019, 0.336, 0.5388], ["Si", 0.166, 0.6672, 0.5008], ["Si", 0.3339, 0.0012, 0.5027], ["Si", 0.1669, 0.166, 0.5023], ["Si", 0.3338, 0.4991, 0.5011], ["Si", 0.5013, 0.8335, 0.501], ["Si", 0.5009, 0.3342, 0.5028], ["Si", 0.6672, 0.6665, 0.5025], ["Si", 0.8338, 0.9998, 0.5018], ["Si", 0.6665, 0.1669, 0.5017], ["Si", 0.8327, 0.5002, 0.5021], ["Si", 0.9997, 0.8338, 0.5027], ["Si", 0.9996, 0.3332, 0.5013], ["C", 0.1667, 0.5, 0.4891], ["C", 0.3333, 0.8333, 0.4891], ["C", 0.1667, 1.0, 0.4891], ["C", 0.3333, 0.3333, 0.4891], ["C", 0.5, 0.6667, 0.4891], ["C", 0.5, 0.1667, 0.4891], ["C", 0.6667, 0.5, 0.4891], ["C", 0.8333, 0.8333, 0.4891], ["C", 0.6667, 1.0, 0.4891], ["C", 0.8333, 0.3333, 0.4891], ["C", 0.0, 0.6667, 0.4891], ["C", 0.0, 0.1667, 0.4891], ["Si", 0.1667, 0.5, 0.451], ["Si", 0.3333, 0.8333, 0.451], ["Si", 0.1667, 1.0, 0.451], ["Si", 0.3333, 0.3333, 0.451], ["Si", 0.5, 0.6667, 0.451], ["Si", 0.5, 0.1667, 0.451], ["Si", 0.6667, 0.5, 0.451], ["Si", 0.8333, 0.8333, 0.451], ["Si", 0.6667, 1.0, 0.451], ["Si", 0.8333, 0.3333, 0.451], ["Si", 0.0, 0.6667, 0.451], ["Si", 0.0, 0.1667, 0.451], ["C", 0.1667, 0.6667, 0.4382], ["C", 0.3333, 0.0, 0.4382], ["C", 0.1667, 0.1667, 0.4382], ["C", 0.3333, 0.5, 0.4382], ["C", 0.5, 0.8333, 0.4382], ["C", 0.5, 0.3333, 0.4382], ["C", 0.6667, 0.6667, 0.4382], ["C", 0.8333, 0.0, 0.4382], ["C", 0.6667, 0.1667, 0.4382], ["C", 0.8333, 0.5, 0.4382], ["C", 0.0, 0.8333, 0.4382], ["C", 0.0, 0.3333, 0.4382], ["Si", 0.1667, 0.6667, 0.4002], ["Si", 0.3333, 0.0, 0.4002], ["Si", 0.1667, 0.1667, 0.4002], ["Si", 0.3333, 0.5, 0.4002], ["Si", 0.5, 0.8333, 0.4002], ["Si", 0.5, 0.3333, 0.4002], ["Si", 0.6667, 0.6667, 0.4002], ["Si", 0.8333, 0.0, 0.4002], ["Si", 0.6667, 0.1667, 0.4002], ["Si", 0.8333, 0.5, 0.4002], ["Si", 0.0, 0.8333, 0.4002], ["Si", 0.0, 0.3333, 0.4002], ["C", 1.0, 0.5, 0.3876], ["C", 0.1667, 0.8333, 0.3876], ["C", 0.0, 0.0, 0.3876], ["C", 0.1667, 0.3333, 0.3876], ["C", 0.3333, 0.6667, 0.3876], ["C", 0.3333, 0.1667, 0.3876], ["C", 0.5, 0.5, 0.3876], ["C", 0.6667, 0.8333, 0.3876], ["C", 0.5, 1.0, 0.3876], ["C", 0.6667, 0.3333, 0.3876], ["C", 0.8333, 0.6667, 0.3876], ["C", 0.8333, 0.1667, 0.3876], ["Si", 1.0, 0.5, 0.3494], ["Si", 0.1667, 0.8333, 0.3494], ["Si", 0.0, 0.0, 0.3494], ["Si", 0.1667, 0.3333, 0.3494], ["Si", 0.3333, 0.6667, 0.3494], ["Si", 0.3333, 0.1667, 0.3494], ["Si", 0.5, 0.5, 0.3494], ["Si", 0.6667, 0.8333, 0.3494], ["Si", 0.5, 1.0, 0.3494], ["Si", 0.6667, 0.3333, 0.3494], ["Si", 0.8333, 0.6667, 0.3494], ["Si", 0.8333, 0.1667, 0.3494], ["C", 0.1667, 0.6667, 0.3367], ["C", 0.3333, 0.0, 0.3367], ["C", 0.1667, 0.1667, 0.3367], ["C", 0.3333, 0.5, 0.3367], ["C", 0.5, 0.8333, 0.3367], ["C", 0.5, 0.3333, 0.3367], ["C", 0.6667, 0.6667, 0.3367], ["C", 0.8333, 0.0, 0.3367], ["C", 0.6667, 0.1667, 0.3367], ["C", 0.8333, 0.5, 0.3367], ["C", 0.0, 0.8333, 0.3367], ["C", 0.0, 0.3333, 0.3367], ["H", 0.1667, 0.6667, 0.3151], ["H", 0.3333, 0.0, 0.3151], ["H", 0.1667, 0.1667, 0.3151], ["H", 0.3333, 0.5, 0.3151], ["H", 0.5, 0.8333, 0.3151], ["H", 0.5, 0.3333, 0.3151], ["H", 0.6667, 0.6667, 0.3151], ["H", 0.8333, 0.0, 0.3151], ["H", 0.6667, 0.1667, 0.3151], ["H", 0.8333, 0.5, 0.3151], ["H", 0.0, 0.8333, 0.3151], ["H", 0.0, 0.3333, 0.3151], ["Si", 0.9977, 0.5003, 0.999], ["Si", 0.162, 0.8321, 0.0001], ["Si", 0.9969, 0.9959, 0.9997], ["Si", 0.1686, 0.3356, 0.9978], ["Si", 0.3304, 0.6659, 0.0002], ["Si", 0.3319, 0.1644, 0.0098], ["Si", 0.5003, 0.5015, 0.9991], ["Si", 0.6622, 0.8296, 0.0003], ["Si", 0.4966, 0.998, 0.9987], ["Si", 0.6629, 0.326, 0.9982], ["Si", 0.8333, 0.6697, 0.9983], ["Si", 0.8303, 0.1618, 0.9992], ["C", 0.1639, 0.6662, 0.0129], ["C", 0.3304, 0.9967, 0.0133], ["C", 0.1638, 0.1657, 0.0122], ["C", 0.3326, 0.4999, 0.0122], ["C", 0.4972, 0.8322, 0.0124], ["C", 0.4998, 0.3329, 0.0128], ["C", 0.6657, 0.6656, 0.0125], ["C", 0.8319, 0.9977, 0.0127], ["C", 0.6653, 0.1633, 0.0121], ["C", 0.8294, 0.4978, 0.0111], ["C", 0.9991, 0.8336, 0.0128], ["C", 0.9986, 0.3318, 0.0109], ["Si", 0.1655, 0.6661, 0.0506], ["Si", 0.3328, 0.9981, 0.0517], ["Si", 0.1649, 0.1665, 0.0514], ["Si", 0.3332, 0.5006, 0.0502], ["Si", 0.4999, 0.8332, 0.0504], ["Si", 0.5015, 0.3346, 0.0514], ["Si", 0.6664, 0.6666, 0.0503], ["Si", 0.8326, 0.999, 0.0505], ["Si", 0.6672, 0.1661, 0.0501], ["Si", 0.8327, 0.4994, 0.0497], ["Si", 0.9991, 0.8327, 0.0506], ["Si", 0.9997, 0.3336, 0.0498], ["C", 0.1667, 0.5, 0.0633], ["C", 0.3333, 0.8333, 0.0633], ["C", 0.1667, 1.0, 0.0633], ["C", 0.3333, 0.3333, 0.0633], ["C", 0.5, 0.6667, 0.0633], ["C", 0.5, 0.1667, 0.0633], ["C", 0.6667, 0.5, 0.0633], ["C", 0.8333, 0.8333, 0.0633], ["C", 0.6667, 1.0, 0.0633], ["C", 0.8333, 0.3333, 0.0633], ["C", 0.0, 0.6667, 0.0633], ["C", 0.0, 0.1667, 0.0633], ["Si", 0.1667, 0.5, 0.1015], ["Si", 0.3333, 0.8333, 0.1015], ["Si", 0.1667, 1.0, 0.1015], ["Si", 0.3333, 0.3333, 0.1015], ["Si", 0.5, 0.6667, 0.1015], ["Si", 0.5, 0.1667, 0.1015], ["Si", 0.6667, 0.5, 0.1015], ["Si", 0.8333, 0.8333, 0.1015], ["Si", 0.6667, 1.0, 0.1015], ["Si", 0.8333, 0.3333, 0.1015], ["Si", 0.0, 0.6667, 0.1015], ["Si", 0.0, 0.1667, 0.1015], ["C", 0.1667, 0.6667, 0.1142], ["C", 0.3333, 0.0, 0.1142], ["C", 0.1667, 0.1667, 0.1142], ["C", 0.3333, 0.5, 0.1142], ["C", 0.5, 0.8333, 0.1142], ["C", 0.5, 0.3333, 0.1142], ["C", 0.6667, 0.6667, 0.1142], ["C", 0.8333, 0.0, 0.1142], ["C", 0.6667, 0.1667, 0.1142], ["C", 0.8333, 0.5, 0.1142], ["C", 0.0, 0.8333, 0.1142], ["C", 0.0, 0.3333, 0.1142], ["Si", 0.1667, 0.6667, 0.1523], ["Si", 0.3333, 0.0, 0.1523], ["Si", 0.1667, 0.1667, 0.1523], ["Si", 0.3333, 0.5, 0.1523], ["Si", 0.5, 0.8333, 0.1523], ["Si", 0.5, 0.3333, 0.1523], ["Si", 0.6667, 0.6667, 0.1523], ["Si", 0.8333, 0.0, 0.1523], ["Si", 0.6667, 0.1667, 0.1523], ["Si", 0.8333, 0.5, 0.1523], ["Si", 0.0, 0.8333, 0.1523], ["Si", 0.0, 0.3333, 0.1523], ["C", 1.0, 0.5, 0.1649], ["C", 0.1667, 0.8333, 0.1649], ["C", 0.0, 0.0, 0.1649], ["C", 0.1667, 0.3333, 0.1649], ["C", 0.3333, 0.6667, 0.1649], ["C", 0.3333, 0.1667, 0.1649], ["C", 0.5, 0.5, 0.1649], ["C", 0.6667, 0.8333, 0.1649], ["C", 0.5, 1.0, 0.1649], ["C", 0.6667, 0.3333, 0.1649], ["C", 0.8333, 0.6667, 0.1649], ["C", 0.8333, 0.1667, 0.1649], ["Si", 1.0, 0.5, 0.203], ["Si", 0.1667, 0.8333, 0.203], ["Si", 0.0, 0.0, 0.203], ["Si", 0.1667, 0.3333, 0.203], ["Si", 0.3333, 0.6667, 0.203], ["Si", 0.3333, 0.1667, 0.203], ["Si", 0.5, 0.5, 0.203], ["Si", 0.6667, 0.8333, 0.203], ["Si", 0.5, 1.0, 0.203], ["Si", 0.6667, 0.3333, 0.203], ["Si", 0.8333, 0.6667, 0.203], ["Si", 0.8333, 0.1667, 0.203], ["C", 0.1667, 0.6667, 0.2158], ["C", 0.3333, 0.0, 0.2158], ["C", 0.1667, 0.1667, 0.2158], ["C", 0.3333, 0.5, 0.2158], ["C", 0.5, 0.8333, 0.2158], ["C", 0.5, 0.3333, 0.2158], ["C", 0.6667, 0.6667, 0.2158], ["C", 0.8333, 0.0, 0.2158], ["C", 0.6667, 0.1667, 0.2158], ["C", 0.8333, 0.5, 0.2158], ["C", 0.0, 0.8333, 0.2158], ["C", 0.0, 0.3333, 0.2158], ["H", 0.1667, 0.6667, 0.2373], ["H", 0.3333, 0.0, 0.2373], ["H", 0.1667, 0.1667, 0.2373], ["H", 0.3333, 0.5, 0.2373], ["H", 0.5, 0.8333, 0.2373], ["H", 0.5, 0.3333, 0.2373], ["H", 0.6667, 0.6667, 0.2373], ["H", 0.8333, 0.0, 0.2373], ["H", 0.6667, 0.1667, 0.2373], ["H", 0.8333, 0.5, 0.2373], ["H", 0.0, 0.8333, 0.2373], ["H", 0.0, 0.3333, 0.2373], ["O", 0.0403, 0.3715, 0.6316], ["Ba", 0.1752, 0.1825, 0.6256], ["Ba", 0.1854, 0.5571, 0.7824], ["Al", 0.5913, 0.2108, 0.7367], ["O", 0.7601, 0.919, 0.8116], ["O", 0.7746, 0.319, 0.9041], ["Al", 0.1697, 0.6797, 0.9533], ["O", 0.0038, 0.2216, 0.6797], ["O", 0.6882, 0.8551, 0.5864], ["O", 0.6671, 0.8371, 0.9672], ["Ba", 0.8749, 0.644, 0.8127], ["O", 0.1708, 0.9626, 0.7034], ["O", 0.6802, 0.3211, 0.5853], ["O", 0.1688, 0.6773, 0.9186], ["Ba", 0.7699, 0.1959, 0.7993], ["Ba", 0.0096, 0.3305, 0.9275], ["Ba", 0.11, 0.2528, 0.8368], ["Ba", 0.358, 0.9812, 0.6149], ["O", 0.632, 0.2877, 0.7038], ["O", 0.3749, 0.1136, 0.6609], ["O", 0.2258, 0.1322, 0.9006], ["Al", 0.0099, 0.3517, 0.5973], ["Ba", 0.189, 0.6057, 0.8718], ["O", 0.722, 0.696, 0.7743], ["Ba", 0.9767, 0.6639, 0.6227], ["O", 0.2683, 0.5084, 0.8288], ["Ba", 0.5968, 0.8044, 0.7333], ["O", 0.0089, 0.5, 0.5841], ["O", 0.1585, 0.3415, 0.5848], ["Ba", 0.733, 0.8374, 0.8665], ["Al", 0.2228, 0.9383, 0.6711], ["O", 0.474, 0.9956, 0.967], ["O", 0.0138, 0.5181, 0.9658], ["Al", 0.8266, 0.9787, 0.9531], ["O", 0.7465, 0.3162, 0.7566], ["Al", 0.4296, 0.5412, 0.8457], ["O", 0.4732, 0.7158, 0.7809], ["O", 0.1618, 0.8144, 0.5859], ["Al", 0.6282, 0.7447, 0.7989], ["O", 0.8084, 0.9705, 0.9184], ["Al", 0.595, 0.5831, 0.679], ["O", 0.9913, 0.0003, 0.9663], ["Ba", 0.3444, 0.2246, 0.9484], ["Ba", 0.9575, 0.9749, 0.7742], ["O", 0.2321, 0.477, 0.7343], ["O", 0.0542, 0.7278, 0.7739], ["Al", 0.9094, 0.2333, 0.6519], ["O", 0.5453, 0.027, 0.7308], ["Ba", 0.9137, 0.94, 0.6817], ["Ba", 0.0366, 0.8754, 0.9178], ["O", 0.4615, 0.6662, 0.8724], ["O", 0.726, 0.53, 0.6674], ["Al", 0.8333, 0.0152, 0.5998], ["Ba", 0.6189, 0.0885, 0.9275], ["O", 0.8516, 0.696, 0.8789], ["O", 0.0231, 0.2475, 0.7879], ["Ba", 0.1959, 0.5396, 0.6841], ["O", 0.8182, 0.6536, 0.5872], ["O", 0.6419, 0.3068, 0.9659], ["O", 0.3158, 0.6659, 0.9672], ["Ba", 0.686, 0.418, 0.8669], ["O", 0.178, 0.3266, 0.9655], ["O", 0.8503, 0.0637, 0.6339], ["Ba", 0.9515, 0.2689, 0.7299], ["O", 0.4899, 0.515, 0.5872], ["O", 0.2934, 0.8179, 0.6671], ["O", 0.1845, 0.3752, 0.888], ["O", 0.8259, 0.139, 0.9657], ["O", 0.5907, 0.6201, 0.8262], ["O", 0.3875, 0.3604, 0.8552], ["Ba", 0.2737, 0.9217, 0.7447], ["O", 0.8457, 0.6898, 0.9663], ["Ba", 0.7381, 0.505, 0.9327], ["O", 0.8597, 0.9896, 0.7321], ["Ba", 0.8342, 0.5813, 0.7373], ["O", 0.4294, 0.2065, 0.7473], ["Ba", 0.5, 0.6903, 0.6234], ["O", 0.988, 0.0132, 0.5869], ["O", 0.7703, 0.2749, 0.6576], ["O", 0.1642, 0.8298, 0.967], ["Al", 0.3152, 0.3146, 0.8889], ["Ba", 0.358, 0.2647, 0.6981], ["O", 0.4676, 0.4065, 0.9105], ["Ba", 0.5632, 0.0311, 0.6787], ["O", 0.0896, 0.913, 0.6473], ["Ba", 0.4704, 0.638, 0.9298], ["O", 0.9396, 0.489, 0.6985], ["O", 0.3358, 0.1732, 0.5876], ["O", 0.4342, 0.4745, 0.6592], ["O", 0.849, 0.4153, 0.8279], ["O", 0.5036, 0.4924, 0.9668], ["Al", 0.7731, 0.4027, 0.6814], ["O", 0.8582, 0.1811, 0.5846], ["Ba", 0.5774, 0.3834, 0.6207], ["Ba", 0.4351, 0.4522, 0.7599], ["O", 0.5238, 0.9802, 0.5845], ["O", 0.5736, 0.5504, 0.7143], ["O", 0.6369, 0.7633, 0.672]]}, "definitions": "The barrier for holes is the channel's valence edge less the insulator's, and that for electrons is the insulator's conduction edge less the channel's. By our own rule, the glass's valence edge passes over one filled level for every 20 anions, which in oxides usually puts it 0.2 to 0.7 eV under the highest, and with nitrogen can put it further. Its conduction edge passes over up to as many empty levels that are spread over fewer than ten atoms.", "run_times": ["r²SCAN and HSE06 on the channel's crystal (8 atoms): 8 s on 16 vCPUs (Intel Xeon).", "melt, quench and vibrations of the glass with PET-MAD, 6 runs (99 atoms): 1,815 to 1,906 s each on 4 vCPUs (AMD EPYC).", "r²SCAN relaxation of the glass in the DFT code, 6 runs (99 atoms): 139 to 745 s each on 16 vCPUs (AMD EPYC, Intel Xeon).", "levels of the glass in the DFT code, once with HSE06 and twice with dielectric-dependent PBE0, 6 runs (99 atoms): 243 to 497 s each on 16 vCPUs (AMD EPYC, Intel Xeon).", "melt and quench of the insulator on the channel with PET-MAD, 10 runs (266 atoms): 918 to 1,415 s each on 16 vCPUs (AMD EPYC).", "r²SCAN relaxation of the stack in the DFT code, 10 runs (362 atoms): 272 to 415 s each on 16 vCPUs (AMD EPYC)."]}